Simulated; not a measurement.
{"formula": "Cs2LiPuF6", "space_group": "Fm-3m", "property": "magnetic ground state among collinear orders", "method": {"name": "r²SCAN", "program": "dft", "known_error": "On compounds of Ce, Yb and the actinides in our tests, it told rightly whether a magnet has a net moment or is an antiferromagnet in 29 of 41, and gave moments to 30 of 43 that have no magnetic order."}, "notes": ["The moments are spins alone, and a site's is that within a sphere whose radius is about 0.4 of its atom's shortest bond.", "The values with spin–orbit coupling rest on a further run, with no atom moved and the spins started along c. All the others leave it out. A small change in an actinide's spin doesn't show that the coupling matters little.", "A partly filled 5f shell has several states in r²SCAN, and a calculation can end in one that is up to 0.1 eV per atom above the lowest, with another gap and another ranking of the magnetic orders.", "The moments on plutonium are the spins alone, without the orbital moment, which opposes the spin and is usually as large or larger. The real moments on plutonium, and their order, may be quite different, or they may vanish. With five 5f electrons plutonium's real moment is about 1 μB at most, and with six it is zero, so a larger spin here doesn't mean a larger real moment.", "r²SCAN puts the filled 5f levels of plutonium too high and the empty ones too low, so the real gap may be much wider than r²SCAN's, as it was by 1.5 to 2 eV in our tests of three dioxides.", "With spin–orbit coupling a gap in r²SCAN is usually too narrow, so it needn't be nearer the real one than the gap without."], "caution": "Some of these results are doubtful; see the notes after them.", "structure": {"cell": {"a": 8.92}, "sites": [["Cs", "8c", 0.25, 0.25, 0.25], ["Li", "4a", 0, 0, 0], ["Pu", "4b", 0.5, 0.5, 0.5], ["F", "24e", 0.2429, 0, 0]], "relaxed_in": "r²SCAN", "starting_structure": "a calculated one from the Alexandria database"}, "values": {"magnetic_order": "ferromagnetic", "kind_of_order_is_decided_in_this_method": false, "net_moment_μB_per_formula_unit": 5.0, "magnetisation_T": 0.33, "site_moments_μB": {"Pu": 4.37}, "with_spin_orbit": {"sizes_of_spin_moments_μB": {"Pu": 4.22}, "net_spin_moment_μB_per_formula_unit": 4.86}, "without_it_on_the_same_k_points": {"sizes_of_spin_moments_μB": {"Pu": 4.37}, "net_spin_moment_μB_per_formula_unit": 5.0}, "list_of_orders": [{"order": "spins opposed in all of the Pu–Pu pairs at 6.30 Å", "energy_meV_per_magnetic_atom": -0.3}, {"order": "spins opposed in half of the Pu–Pu pairs at 6.30 Å", "energy_meV_per_magnetic_atom": -0.1}, {"order": "parallel spins", "energy_meV_per_magnetic_atom": 0}]}, "ground_state": {"method": "r²SCAN", "program": "dft", "energy_above_hull_meV_per_atom": 54}, "notes_on_the_results": {"notes": ["By their coarse meshes of k-points, the list's energies can be several meV off.", "The runs in the list of orders may have filled the orbitals otherwise than the ground state, in which case their energies don't measure only the coupling of its spins.", "The lowest orders that were compared lie within 1 meV per magnetic atom of each other, so in this method the crystal would order only below about 10 K, if at all, unless other pairs of spins couple more strongly.", "The magnetic order is undecided, since the lowest states are too close to rank with confidence. One of them has opposed spins and no net moment, and the values are for another.", "This is the lowest state found from ten collinear starts. The list's distances and energies, per Pu, are from rougher runs with fewer k-points, on one structure close to the final one. With the two compared states relaxed and with the full k-points, the best other state lies 0.2 meV per Pu higher.", "Parallel spins gain 626 meV per Pu on leaving the crystal's symmetry, under which the electrons share a degenerate level's orbitals equally. That comes from filling some of those orbitals rather than others, together with the distortion, and mostly from the filling if the atoms hardly move.", "Spin–orbit coupling, which the search of orders leaves out, splits an f shell's levels by itself, so the real crystal may gain nothing by distorting.", "A distortion to a lower symmetry strains the crystal by up to 0.4% and shifts atoms by up to 0.04 Å, which is averaged out in the structure that is given. Before that averaging, Pu has 6 F (4 at 2.28 and 2 at 2.33 Å).", "A run with spin–orbit coupling can settle in several states, so it was started both afresh and from the saved density of a run without the coupling. The start from the density gives the values with the coupling, since it ended 25 meV per Pu atom below the fresh start, which had a gap of 1.16 eV. These starts can't rule out a still lower state. Each run that read the density was on the DFT code, and its time includes a repeat of the run that saved it."]}}